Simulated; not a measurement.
{"formula": "SrMgAg4", "space_group": "F-43m", "property": "optical response and colour of a metal", "method": {"name": "r²SCAN", "program": "dft", "known_error": "In our tests on 21 metals, its reflectance near 633 nm missed the measured one by 4 percentage points in the median, but by 19 to 28 in copper, TiN and AuAl₂, and in an earlier test by 38 in VN."}, "notes": ["The spectrum is that of independent particles, without local fields or spin–orbit coupling. The free electrons' damping isn't calculated, but taken as 0.1 eV. The transitions between bands are smeared by 0.1 eV, and their lifetimes, which would smooth peaks and dips, are left out.", "A reflectance is a flat surface's at normal incidence, and the colour is that of its mirror reflection in daylight. They and ε are means over polarisations. The film is free-standing and has that mean ε, and the sunlight is AM1.5G. The sphere is far smaller than the wavelength, and a value for a range is a mean over photon energy. The dip is the lowest clear local minimum from 390 to 750 nm, and its place is only rough.", "r²SCAN puts the filled d bands of Ag too high, so any transitions from them begin too low, in a true metal by some tenths of an eV.", "The lowest plasmon is taken as the first energy at which ε₁ rises through zero with an ε₂ under 2, or under 5 if that zero is sharp. The strongest peak of energy loss can lie far higher. Over 8 eV ε₁ often grazes zero, so the plasmon can be many eV wide, and another zero could have counted. Its energy hasn't been tested against measurement."], "values": {"unscreened_plasma_energy_of_free_electrons_eV": 5.04, "lowest_plasmon_eV": 9.39, "interband_onset_eV": null, "reflectance_percent": {"450 nm": 51, "550 nm": 74, "633 nm": 77, "650 nm": 77}, "permittivity_at_633_nm": {"ε1": -14, "ε2": 9.1}, "dip_in_reflectance": {"wavelength_nm": 440, "reflectance_percent": 47}, "interband_ε2": {"0.5 eV": 97, "0.75 eV": 40, "1 eV": 25, "1.25 eV": 17, "1.5 eV": 18, "2 eV": 8.3, "3 eV": 6.1, "5 eV": 2.4}, "plasmonic_quality_−ε1/ε2_at_633_nm": 1.5, "colour_CIELAB": {"L*": 89, "a*": -5, "b*": 16, "C*": 16}, "sunlight_absorbed_by_an_opaque_piece_percent": 25, "daylight_through_a_10_nm_film_percent": 43, "absorption_of_a_small_sphere_in_water_um2_per_um3": {"400 to 700 nm": 34, "700 to 1350 nm": 3.9}, "mean_interband_ε2_from_800_to_2500_nm": 32}, "structure": {"cell": {"a": 8.029}, "sites": [["Sr", "4a", 0, 0, 0], ["Mg", "4c", 0.25, 0.25, 0.25], ["Ag", "16e", 0.6242, 0.6242, 0.6242]], "relaxed_in": "r²SCAN", "starting_structure": "a calculated one from the Alexandria database"}, "ground_state": {"method": "r²SCAN", "program": "dft", "energy_above_hull_meV_per_atom": 56, "magnetic_order": "none"}, "notes_on_the_results": {"notes": ["The mean ε₁ first rises through zero at 5.72 eV, but with an ε₂ of 2.3 that is too damped to count as a plasmon. With such a loss a zero counts only if its width is under a fifth of its energy, and this one's width is more than that energy. The lowest zero that is sharp, or has little loss, is the plasmon at 9.39 eV.", "Up to 8 eV, the mean ε₂ of the transitions between bands has local peaks of 6.2 at 3.1 eV and 3.2 at 7.5 eV. It is already over 1 at 0.3 eV, the lowest energy that is looked at, so no onset is given. A clear window, in which it stays under 1 just above the plasmon, is looked for only where the plasmon lies under 5 eV.", "Between 0.5 and 5 eV, a small sphere of it in water absorbs with its most prominent peak at 4.06 eV, where its cross-section for each volume is 133 μm² per μm³ and ε is −2.7 + 3.0i. The sphere's plasmon needs ε₁ near −3.5 and a small ε₂."]}, "run_times": {"this_property": ["r²SCAN single point with independent-particle optics (6 atoms, 8×8×8 k-mesh, 92 bands, k·p interpolation between the k-points): 29 s on 4 vCPUs (AMD EPYC)."]}}